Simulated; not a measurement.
{"formula": "ZnCrO4", "space_group": "C2/m", "property": "spin–orbit splittings at the band edges", "method": {"name": "r²SCAN with spin–orbit coupling", "program": "dft", "known_error": "In our tests on 11 semiconductors with no atom heavier than tellurium, r²SCAN's split-off energies were typically 5% under the measured ones (in Carrier and Wei, arXiv:cond-mat/0403409), while its gaps are usually too narrow, and its spin splittings have had only one test against measurement (Sakano et al., arXiv:1205.3005)."}, "notes": ["The bands, and so the gap, were made self-consistent with spin–orbit coupling, with no atom moved.", "The crystal has an inversion, which with time reversal keeps every level twofold, so no band's spins are split.", "Coordinates of k are in the reciprocal axes of the conventional cell.", "The remaining notes are on the crystal's structure and ground state.", "The gap in r²SCAN is typically 20 to 30% too narrow, by our tests."], "values": {"r²SCAN_gap_without_the_coupling_eV": 2.45, "r²SCAN_gap_with_the_coupling_eV": 2.45, "valence_top_at": "near k = (0.88, 0, −0.51)", "conduction_bottom_at": "zone-boundary point k = (1, 0, −0.5)", "valence_spin_splitting_meV": 0, "valence_spin_splitting_coefficient_α_eV_Å": 0, "conduction_spin_splitting_meV": 0, "conduction_spin_splitting_coefficient_α_eV_Å": 0}, "structure": {"cell": {"a": 9.915, "b": 9.106, "c": 6.72, "beta": 104.2}, "sites": [["Zn", "4g", 0, 0.1817, 0], ["Zn", "4i", 0.2049, 0, 0.3635], ["Cr", "4h", 0, 0.2553, 0.5], ["Cr", "4i", 0.2757, 0, 0.9103], ["O", "4i", 0.1431, 0, 0.0374], ["O", "4i", 0.2128, 0, 0.6644], ["O", "8j", 0.044, 0.1553, 0.3153], ["O", "8j", 0.1336, 0.3533, 0.6056], ["O", "8j", 0.1358, 0.3518, 0.0223]], "relaxed_in": "r²SCAN", "starting_structure": "a calculated one from the Alexandria database"}, "ground_state": {"method": "r²SCAN", "program": "dft", "energy_above_hull_meV_per_atom": 20, "magnetic_order": "none"}, "notes_on_the_results": {"notes": ["Without the coupling, neither edge is a threefold level that lies clear of the other bands, so no split-off energy is given.", "The remaining notes are on the crystal's structure and ground state.", "The crystal lies 20 meV per atom above another structure of this formula, one from the Materials Project in space group Cmcm."]}, "run_times": {"this_property": ["r²SCAN+SOC single point with band energies (24 atoms, 36 k-points, with a search for the band edges over many further k-points): 21 s on 16 vCPUs (AMD EPYC)."]}}